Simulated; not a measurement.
{"formula": "BaSrGe", "space_group": "Pnma", "property": "dielectric response", "method": {"name": "r²SCAN perturbation theory, at 0 K", "program": "dft", "known_error": "In our tests against measurements, in r²SCAN, electronic permittivities were typically 5% off (81 crystals)."}, "caution": "Some of these results are doubtful; see the notes after them.", "structure": {"cell": {"a": 8.626, "b": 5.272, "c": 9.626}, "sites": [["Ba", "4c", 0.0257, 0.25, 0.1753], ["Sr", "4c", 0.1447, 0.25, 0.5796], ["Ge", "4c", 0.2671, 0.25, 0.8978]], "relaxed_in": "r²SCAN", "starting_structure": "a calculated one from the Open Quantum Materials Database"}, "values": {"static_permittivity": null, "electronic_permittivity": null, "ionic_permittivity": null, "refractive_index": null, "principal_refractive_indices": null, "birefringence": null, "reflectance_below_the_gap": null, "electronic_polarisability_Å3_per_formula_unit": null, "static_permittivity_tensor": null, "electronic_permittivity_tensor": null, "born_charges_e": null, "infrared_active_frequencies_cm-1": null, "permittivity_that_each_adds": null, "other_optical_frequencies_cm-1": null, "highest_polar_longitudinal_frequency_cm-1": null}, "ground_state": {"method": "r²SCAN", "program": "dft", "energy_above_hull_meV_per_atom": 0, "magnetic_order": "none"}, "notes_on_the_results": {"notes": ["The k-mesh may be coarse for the vibrations. It wasn't refined further, since a small error in their forces would change the static permittivity by under 4%.", "The numbers that follow are only as calculated, and are too unsure to count as results. In r²SCAN the least direct gap is only 0.19 eV, under our limit of 0.3 eV, below which the response to a field may not be converged.", "Electronic permittivity ε∞, with the ions held: 14.94 along a, 18.28 along b and 13.93 along c, with a mean of 15.72. Well below the gap and above the vibrations, the mean gives a refractive index of 3.964, and the birefringence is 0.543. The least direct gap is only 0.19 eV in r²SCAN, whose gaps are usually too narrow, so the electronic permittivity and the figures that grow with it may be too large. In our tests r²SCAN's ε∞ was 7% above measurement in GaAs, but 29% in Cu₂O, whose band edge has d states.", "Born charges in e, as means over directions: Ba +2.52 (principal values +2.16, +2.53 and +2.89), Sr +1.63, Ge −4.15.", "Static permittivity, with the ions free and the cell held: 32.4 along a, 47.8 along b and 25.7 along c, with a mean of 35.3. Of the 19.6 that the ions add to the mean permittivity, 8.32 comes from the vibration at 62 cm⁻¹ (kinetic energy 50% Ba and 41% Ge), 2.20 from that at 76 cm⁻¹ (45% Ba, 32% Sr and 23% Ge) and 1.85 from that at 117 cm⁻¹ (47% Sr and 45% Ge). The lowest vibration that adds 0.1 or more is at 43 cm⁻¹ (86% Ba), and adds 1.51. The polar vibrations' mean frequency, weighted by what each adds and taken over inverse squares, is 68 cm⁻¹.", "Optical vibrations at Γ, without the longitudinal shift, run from 43 to 141 cm⁻¹, and number 33. The lowest optical vibration's kinetic energy is 86% Ba, and the highest one's 75% Ge and 16% Sr. With the field that a long polar wave brings, the highest frequency in any direction is 158 cm⁻¹, and that vibration's kinetic energy is 66% Ge and 33% Sr.", "The remaining notes are on the crystal's structure and ground state.", "Learned potentials relaxed some other structures of this formula and put them higher, and DFT didn't calculate them, so one may still be lower.", "In r²SCAN, a gap as narrow as this crystal's is often half the real one, or less."]}, "run_times": {"this_property": ["r²SCAN DFPT Γ-point phonons, permittivity and Born charges with their ground state (12 atoms, 90 k-points, 840-point k-mesh for the density and further k-points of its own for the field's response): 4.2 min on 16 vCPUs (Intel Xeon)."]}}